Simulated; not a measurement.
{"formula": "CdAl4As4Se", "space_group": "R3m", "property": "point defect", "of": {"defect": "Li on Cd's site"}, "method": {"name": "DD-RSH-CAM supercell at one k-point, with the atoms held where r²SCAN left them after a search in PBEsol, and corrected for its size", "program": "VASP 6.6.1, with our DFT code for the band gap and the permittivities, and pydefect 0.10.1 for the correction", "known_error": "Four deep acceptors' levels were 0.4 to 1.2 eV deeper than measured."}, "notes": ["Charges from +1 to −1 were calculated, in a supercell of 70 atoms whose images lie 10.7 Å apart. There, at one mean-value k-point, away from Γ, VASP relaxed eight defect structures with PBEsol, and then, with r²SCAN, the best at each charge that the defect held. A relaxation stops, often at its first step in the second functional, once it is predicted to gain under 4 meV more in the first or 8 meV in the second, and that gain is counted. One that runs out of steps may have up to 50 meV left. The size correction (after Kumagai and Oba) uses a static permittivity of 10.2 to 10.5 by axis.", "Only the nearest neighbours are listed, so longer bonds may be left out.", "The remaining notes are on the crystal's structure and ground state.", "The gap in r²SCAN is typically 20 to 30% too narrow, by our tests."], "values": {"host_band_gap_eV": 2.42, "stable_charges": [0, -1], "further_charges_may_be_stable": true, "transition_levels": [{"charges": "0/-1", "above_valence_band_eV": 0.45, "below_conduction_band_eV": 1.97}]}, "structure": {"cell": {"a": 4.05, "c": 50.354}, "sites": [["Cd", "3a", 0, 0, 0], ["Al", "3a", 0, 0, 0.1964], ["Al", "3a", 0, 0, 0.4], ["Al", "3a", 0, 0, 0.5944], ["Al", "3a", 0, 0, 0.7982], ["As", "3a", 0, 0, 0.0512], ["As", "3a", 0, 0, 0.2455], ["As", "3a", 0, 0, 0.4491], ["As", "3a", 0, 0, 0.8473], ["Se", "3a", 0, 0, 0.642]], "relaxed_in": "r²SCAN", "starting_structure": "a calculated one, made by putting other elements into a structure from the Materials Project or the Crystallography Open Database and relaxing it with the learned potential PET-OMat"}, "ground_state": {"method": "r²SCAN", "program": "our DFT code", "energy_above_hull_meV_per_atom": 11, "magnetic_order": "none"}, "notes_on_the_results": {"notes": ["VASP then ran DD-RSH-CAM on three of the defect's structures and on the perfect cell, with the atoms held. Those are the states that were stable in r²SCAN or might become so, and the hybrid hasn't tested any other charge. The valence-band top is the perfect cell's highest level, moved by r²SCAN's step from its k-point to the true top, and the gap of 2.4 eV is DD-RSH-CAM's by our DFT code. DD-RSH-CAM's share of exact exchange falls from 100% at short range to 13% at long range, which is the inverse of the crystal's electronic permittivity, and is half way between at 0.4 Å.", "As the Fermi level rises through the gap, the defect's charge goes from 0 to −1. (0/−1) lies 0.45 eV above the valence-band top and 1.97 eV below the conduction-band bottom. No positive state was found to be stable in the gap (but no starting structure put a second hole into the first one's distortion).", "Counting from the valence-band top, the study from r²SCAN's energies, in HSE06's gap of 2.2 eV, has (0/−1) at 0.37 eV. That puts (0/−1) 1.86 eV below HSE06's conduction-band bottom. That study's energy at a charge of 0 isn't plain r²SCAN's, whose self-interaction tends to spread a carrier. The trapped hole's energy is taken from its orbital, as calculated in the same structure without that carrier.", "At a charge of −1, it has 3 Se at 2.47 Å and 1 As at 2.53 Å, where Cd had 1 As at 2.58 Å and 3 Se at 2.65 Å. At a charge of 0, with one unpaired electron and 63% of the atoms' spin on one As, it has 3 Se at 2.43 Å, where Cd had 1 As at 2.58 Å and 3 Se at 2.65 Å (of which 1 As is now 3.01 Å away).", "With self-interaction taken out, the study in r²SCAN traps a hole 0.37 eV from the valence-band top, at a charge of 0. Methods can differ by half an eV or more on such a carrier, even on one structure."]}, "run_times": {"this_property": ["Our DFT code, r²SCAN DFPT permittivity and Born charges with their ground state (10 atoms, 100 k-points, 675-point k-mesh for the density and further k-points of its own for the field's response): 51 s on 16 vCPUs (AMD EPYC).", "Our DFT code, RPA@r²SCAN dielectric matrix at one q-point with its ground state (10 atoms, 4 k-points, 995 empty bands, 150 eV screening cutoff): 23 s on 16 vCPUs (AMD EPYC).", "Our DFT code, DD-RSH-CAM single point (10 atoms, 49 k-points): 43 s on 16 vCPUs (AMD EPYC).", "Our DFT code, DD-RSH-CAM's screened stand-in single point with band energies (10 atoms, 49 k-points, bands at 1 k-point): 65 s on 16 vCPUs (AMD EPYC).", "Our DFT code, r²SCAN single point (10 atoms, 49 k-points): 10 s on 4 vCPUs (AMD EPYC).", "Our DFT code, HSE06 single point with band energies (10 atoms, 49 k-points, bands at 1 k-point): 46 s on 16 vCPUs (AMD EPYC).", "Our DFT code, r²SCAN single point with band energies (10 atoms, 100 k-points, bands at 4 k-points): 12 s on 4 vCPUs (AMD EPYC).", "Our DFT code, r²SCAN DFPT Γ-point phonons, permittivity and Born charges with their ground state (10 atoms, 100 k-points, 675-point k-mesh for the density and further k-points of its own for the field's response): 54 s on 16 vCPUs (AMD EPYC).", "pydefect, finite-size charge corrections, 12 runs: 2 to 3 s each on 4 vCPUs, summing to 30 s.", "Its runs, timed or not, include those on the perfect crystal, and the semilocal search for the defect's structures."]}}